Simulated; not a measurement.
{"formula": "La5Ru2Ag2", "space_group": "Cmce", "property": "Bader charges", "method": {"name": "r²SCAN, with Bader's analysis of the density", "program": "our DFT code", "known_error": "In our tests on over 100 crystals, our DFT code's and VASP's mean charges of an element differed by 0.01 e in the median, and by about 0.3 e at most, in perchlorates, where our DFT code's match a calculation with all the electrons."}, "notes": ["Sites are numbered by element in the order of the structure's list, and are given only where an element's atoms differ by 0.05 e or more.", "A Bader charge is not an oxidation state: in a salt it's usually smaller, and in an alloy it also counts how the atoms share the space.", "Our own script averages the atoms' charges, and gives any maximum of the density on a bond between two like atoms of a non-metal or metalloid to those atoms.", "Electrons between the atoms, as in an electride, count as an atom's unless the density has a maximum there."], "structure": {"cell": {"a": 15.691, "b": 7.958, "c": 7.898}, "sites": [["La", "4a", 0, 0, 0], ["La", "16g", 0.1213, 0.1733, 0.3288], ["Ru", "8f", 0, 0.1438, 0.644], ["Ag", "8d", 0.2152, 0, 0]], "relaxed_in": "r²SCAN", "starting_structure": "a calculated one from the Alexandria database"}, "values": {"mean_charges_e": {"La": 1.14, "Ru": -1.65, "Ag": -1.2}, "charges_of_unlike_sites_e": {"La1": 0.96, "La2": 1.19}, "mean_basin_volumes_Å3": {"La": 24.6, "Ru": 27.4, "Ag": 34.4}}, "ground_state": {"method": "r²SCAN", "program": "our DFT code", "energy_above_hull_meV_per_atom": 47, "magnetic_order": "none"}, "run_times": {"this_property": ["Our DFT code, r²SCAN single point with Bader charges (18 atoms, 200 k-points): 37 s on 16 vCPUs (Intel Xeon)."]}}